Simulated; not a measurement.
{"material": "amorphous SiO₂/largely crystalline HfO₂ with an oxide layer of 50% Lu and 50% P", "family": "dipole layers between amorphous silica and largely crystalline hafnia", "design": {"dopant": "P", "codopant": "Lu", "share": 50}, "added_cations_1e14_per_cm2": {"Lu": 3.63, "P": 3.63}, "method": "Learned potentials made this structure. NEP89 quenched the two films, and PET-MAD relaxed them, and then, with every mass set to 25 u, melted the middle of the stack at 5000 K, held it at 3200 K for 4.5 ps, cooled it to 1400 K in 9 ps and then to 100 K, and relaxed it. r²SCAN at 500 eV (PAW, Γ point, dipole correction) then relaxed it for up to 12 steps, towards 0.12 eV/Å. Atoms tagged 0 stayed where the potentials put them, and those tagged 2 moved as one body. The undoped stacks' and crystalline oxides' values were calculated beforehand in the DFT code, with the same PAW files. A threshold shift is the vacuum step of a blank, which is the same stack with a layer of HfO₂, less this stack's. In trials with P alone, no chain of bonds joined the silica to the hafnia in 3 of 16 cells. The shift of such a cell is that of two separate faces with the oxide between them, and not of a bonded gate stack.", "check_against_measurements": "This method missed its check: for six elements, differences between mean shifts were 0.32 V off, where 0.25 was allowed and predicting no change gives 0.44. That supports a large change's direction, and not its size. The other quantities are unchecked. No measured shift was compared for Lu. No measured shift was compared for P.", "limits": "There is no silicon channel, gate metal or fixed charge, and the layer was put at the interface by hand. The potentials have no explicit long-range electrostatics. PET-MAD's energies favour large dipoles more than r²SCAN's do, so it probably exaggerates differences between layers. The slab's free faces can set its gap. The melt's height is fixed by an assumed volume for each oxide, which the added thickness mostly repeats.", "note": "This is one small glass. Its step scatters from glass to glass by 0.6 to 1.2 V, depending on the layer, so only the mean of many is a prediction. A state's shares are as the DFT code divides it among the atoms, and another division would give other shares.", "zero_of_the_shifts": "The blank only adds HfO₂ to HfO₂, which should shift nothing, yet its vacuum step lies 0.26 ± 0.05 V from that of the stack with no layer, for an unknown cause. So the zero of these shifts is unsure by about that much, and those from the blank were mostly more negative than the measured ones.", "threshold_shift_of_all_cells_V": {"mean": -0.295, "standard_error": 0.094, "cells": 126, "mean_from_the_stack_with_no_layer": -0.034}, "r2SCAN": {"vacuum_step_hafnia_less_silica_eV": 0.522, "slab_gap_eV": 3.532, "highest_filled_state_shares": {"O": 0.91, "Si": 0.0, "Hf": 0.04, "P": 0.0, "Lu": 0.05}, "lowest_empty_state_shares": {"O": 0.68, "Si": 0.27, "Hf": 0.0, "P": 0.0, "Lu": 0.04}, "threshold_shift_V": -2.167, "largest_force_left_eV_per_angstrom": 0.075, "dopants": {"Lu": {"effective_coordination_number": 5.1, "oxygen_bond_angstrom": 2.183, "share_of_its_oxygens_on_Si": 0.2, "share_of_its_oxygens_on_Hf": 0.5}, "P": {"effective_coordination_number": 3.92, "oxygen_bond_angstrom": 1.537, "share_of_its_oxygens_on_Si": 0.07, "share_of_its_oxygens_on_Hf": 0.47}}, "Si_O_Si_bridges": 46, "oxygens_on_one_Si": 4, "O_O_bonds": 0}, "structure_from_the_learned_potentials": {"cell_angstrom": [10.5, 10.5, 30.0], "elements": "O O O O O O Si Si Si O O O Si O Si Si Si Si O O O O O Si O O O Si O O Si O O O Si O O O Si O O Si O O O O O Si Si O Si O O O O O Si O O Si O Si O Si Si Si O O Si O O O O Hf Hf O Hf Hf O O Hf O O O Hf O O O O O O O Hf O Hf O O O O O Hf Hf O O O Hf Hf Hf O Hf O Hf O O O Hf O Hf O O O O O Hf O O O O O Hf O O Hf O Hf O O O Hf O O Hf Hf O O O P O O O P O Lu O O O O O O P Lu O Lu O O P Lu O", "tags": "110011000000110100011000011101011011011011000001000010111000010101010111122221121222212121222121212221222112111121121212212111122212111111112212111111111111111111111111", "positions_angstrom": [[0.016, 5.784, 12.408], [3.692, 5.121, 10.923], [2.245, 6.961, 6.087], [9.739, 0.756, 5.3], [0.69, 1.447, 11.224], [7.425, 10.064, 9.972], [4.377, 3.445, 6.868], [8.325, 4.834, 6.648], [2.793, 5.748, 7.015], [3.972, 4.904, 6.236], [1.731, 2.239, 8.938], [9.006, 8.667, 5.628], [5.164, 10.263, 12.306], [4.22, 8.966, 12.638], [6.05, 4.673, 8.876], [7.858, 0.085, 11.456], [5.438, 9.182, 6.704], [8.047, 7.608, 6.425], [8.058, 1.578, 7.071], [2.785, 2.722, 11.521], [3.322, 7.687, 10.601], [2.16, 9.079, 7.837], [0.265, 2.458, 6.877], [9.608, 6.411, 8.659], [4.755, 3.789, 8.428], [6.801, 3.877, 10.084], [2.058, 7.385, 12.925], [0.412, 10.339, 11.255], [3.973, 8.956, 6.029], [9.138, 3.719, 11.252], [6.451, 1.424, 6.948], [7.6, 1.685, 11.423], [2.266, 4.794, 13.094], [10.213, 9.863, 7.507], [10.147, 4.946, 11.117], [0.914, 4.165, 10.459], [1.187, 9.284, 5.43], [5.539, 6.104, 9.497], [3.438, 4.137, 12.22], [9.506, 5.06, 7.761], [9.433, 6.054, 10.19], [1.288, 6.022, 13.398], [5.422, 9.258, 8.347], [1.712, 4.614, 7.487], [3.032, 2.526, 6.754], [6.487, 8.022, 6.298], [5.645, 2.652, 6.236], [3.946, 6.354, 9.851], [9.346, 2.083, 6.211], [3.34, 6.514, 8.328], [2.411, 8.58, 6.301], [6.914, 4.845, 7.495], [6.771, 9.985, 12.515], [8.411, 7.38, 8.034], [0.473, 9.531, 9.909], [9.403, 10.189, 11.845], [1.52, 2.665, 10.478], [0.404, 7.352, 8.43], [8.251, 6.157, 5.711], [1.647, 2.975, 7.509], [6.047, 0.08, 6.145], [2.856, 8.395, 12.001], [5.942, 1.275, 8.481], [7.611, 3.28, 11.329], [10.173, 9.781, 5.886], [5.926, 10.406, 9.375], [8.738, 3.546, 5.727], [4.973, 0.067, 10.688], [0.667, 8.96, 8.451], [4.457, 3.571, 13.286], [1.816, 9.794, 12.0], [1.631, 10.049, 14.785], [4.449, 4.036, 16.486], [2.058, 4.441, 23.168], [9.055, 4.435, 23.174], [0.306, 0.299, 22.876], [0.311, 7.024, 24.269], [5.589, 0.023, 19.228], [0.364, 1.068, 19.274], [7.309, 5.55, 22.889], [10.227, 9.917, 16.626], [7.309, 0.301, 22.883], [5.56, 5.881, 24.7], [0.29, 3.021, 22.685], [3.807, 1.771, 24.269], [3.606, 9.108, 16.054], [2.056, 0.631, 24.686], [10.424, 6.354, 20.184], [5.555, 3.069, 24.653], [7.247, 9.403, 18.884], [2.066, 8.324, 24.632], [3.825, 8.273, 22.68], [0.302, 1.773, 24.268], [8.161, 5.697, 17.07], [3.816, 7.026, 24.268], [2.019, 4.414, 20.95], [9.062, 8.322, 24.646], [7.103, 1.424, 19.287], [2.062, 5.884, 24.692], [2.05, 3.071, 24.635], [5.561, 9.686, 23.164], [0.447, 8.225, 20.37], [9.058, 0.626, 24.694], [3.811, 0.301, 22.874], [5.566, 8.323, 24.644], [7.437, 3.01, 20.588], [7.714, 2.302, 17.183], [5.561, 4.435, 23.176], [5.585, 3.838, 20.983], [3.696, 3.189, 20.584], [2.112, 1.876, 20.844], [1.482, 5.473, 19.054], [5.553, 0.626, 24.692], [8.999, 1.614, 20.881], [1.88, 9.616, 20.92], [7.305, 1.772, 24.276], [6.024, 1.488, 16.757], [9.057, 9.685, 23.167], [5.663, 9.688, 20.989], [9.064, 5.879, 24.698], [3.815, 3.022, 22.687], [9.618, 2.911, 16.166], [3.813, 5.548, 22.884], [2.309, 0.385, 19.482], [9.502, 8.338, 15.869], [9.03, 4.164, 21.012], [7.804, 3.647, 18.657], [9.049, 3.069, 24.652], [7.303, 3.019, 22.691], [2.059, 9.69, 23.16], [9.103, 9.226, 20.954], [0.308, 5.547, 22.883], [8.922, 0.147, 19.45], [8.84, 0.628, 17.432], [0.233, 2.719, 20.582], [7.543, 6.294, 19.839], [3.868, 9.613, 18.74], [0.184, 3.9, 18.983], [8.924, 5.372, 18.884], [2.1, 7.422, 19.301], [0.305, 8.272, 22.683], [7.314, 7.026, 24.275], [9.604, 6.37, 15.974], [7.315, 8.27, 22.686], [1.775, 10.438, 17.201], [0.788, 6.093, 14.878], [7.957, 3.902, 14.103], [4.148, 1.537, 19.501], [9.05, 2.788, 13.771], [4.584, 0.914, 13.252], [10.049, 2.188, 14.901], [9.753, 0.699, 14.997], [7.208, 8.114, 20.566], [7.089, 3.299, 15.214], [0.936, 2.438, 14.346], [8.564, 5.225, 14.385], [4.941, 6.181, 17.843], [10.276, 9.148, 18.62], [7.116, 3.906, 12.784], [3.992, 5.029, 17.512], [2.416, 1.169, 13.404], [3.496, 4.321, 18.838], [5.008, 2.485, 15.132], [3.302, 1.137, 15.535], [2.646, 5.757, 17.172], [2.664, 10.276, 15.904], [3.515, 7.795, 17.76], [0.086, 6.126, 17.672]]}, "structure_after_r2SCAN": {"cell_angstrom": [10.5, 10.5, 30.0], "elements": "O O O O O O Si Si Si O O O Si O Si Si Si Si O O O O O Si O O O Si O O Si O O O Si O O O Si O O Si O O O O O Si Si O Si O O O O O Si O O Si O Si O Si Si Si O O Si O O O O Hf Hf O Hf Hf O O Hf O O O Hf O O O O O O O Hf O Hf O O O O O Hf Hf O O O Hf Hf Hf O Hf O Hf O O O Hf O Hf O O O O O Hf O O O O O Hf O O Hf O Hf O O O Hf O O Hf Hf O O O P O O O P O Lu O O O O O O P Lu O Lu O O P Lu O", "tags": "110011000000110100011000011101011011011011000001000010111000010101010111122221121222212121222121212221222112111121121212212111122212111111112212111111111111111111111111", "positions_angstrom": [[0.028, 5.692, 12.402], [3.732, 5.172, 10.886], [2.245, 6.961, 6.087], [9.739, 0.756, 5.3], [0.729, 1.48, 11.219], [7.44, 10.112, 9.966], [4.377, 3.445, 6.868], [8.325, 4.834, 6.648], [2.793, 5.748, 7.015], [3.972, 4.904, 6.236], [1.731, 2.239, 8.938], [9.006, 8.667, 5.628], [5.177, 10.264, 12.309], [4.239, 8.962, 12.644], [6.05, 4.673, 8.876], [7.864, 0.113, 11.468], [5.438, 9.182, 6.704], [8.047, 7.608, 6.425], [8.058, 1.578, 7.071], [2.816, 2.795, 11.488], [3.377, 7.749, 10.56], [2.16, 9.079, 7.837], [0.265, 2.458, 6.877], [9.608, 6.411, 8.659], [4.755, 3.789, 8.428], [6.787, 3.866, 10.07], [2.0, 7.415, 12.802], [0.436, 10.371, 11.246], [3.973, 8.956, 6.029], [9.169, 3.67, 11.093], [6.451, 1.424, 6.948], [7.569, 1.712, 11.478], [2.354, 4.869, 13.084], [10.213, 9.863, 7.507], [10.159, 4.924, 11.076], [0.951, 4.203, 10.401], [1.187, 9.284, 5.43], [5.566, 6.128, 9.455], [3.496, 4.202, 12.188], [9.506, 5.06, 7.761], [9.444, 6.071, 10.19], [1.302, 6.044, 13.363], [5.422, 9.258, 8.347], [1.712, 4.614, 7.487], [3.032, 2.526, 6.754], [6.487, 8.022, 6.298], [5.645, 2.652, 6.236], [3.983, 6.404, 9.835], [9.346, 2.083, 6.211], [3.34, 6.514, 8.328], [2.411, 8.58, 6.301], [6.914, 4.845, 7.495], [6.783, 9.975, 12.505], [8.411, 7.38, 8.034], [0.463, 9.555, 9.895], [9.421, 10.242, 11.824], [1.543, 2.701, 10.47], [0.404, 7.352, 8.43], [8.251, 6.157, 5.711], [1.647, 2.975, 7.509], [6.047, 0.08, 6.145], [2.874, 8.437, 11.969], [5.942, 1.275, 8.481], [7.632, 3.302, 11.312], [10.173, 9.781, 5.886], [5.931, 10.408, 9.381], [8.738, 3.546, 5.727], [4.974, 0.046, 10.682], [0.667, 8.96, 8.451], [4.549, 3.618, 13.201], [1.86, 9.839, 11.939], [1.728, 10.186, 14.672], [4.448, 4.246, 16.368], [2.125, 4.702, 23.092], [9.122, 4.696, 23.098], [0.373, 0.56, 22.8], [0.378, 7.285, 24.194], [5.665, 0.284, 19.131], [0.444, 1.322, 19.193], [7.376, 5.811, 22.813], [10.256, 10.118, 16.614], [7.376, 0.562, 22.807], [5.627, 6.142, 24.624], [0.357, 3.282, 22.609], [3.874, 2.032, 24.193], [3.674, 9.261, 15.969], [2.123, 0.892, 24.61], [10.486, 6.603, 20.104], [5.622, 3.33, 24.578], [7.326, 9.655, 18.804], [2.133, 8.585, 24.556], [3.892, 8.534, 22.605], [0.369, 2.034, 24.192], [8.187, 5.939, 17.009], [3.883, 7.287, 24.193], [2.086, 4.668, 20.858], [9.129, 8.582, 24.57], [7.186, 1.677, 19.232], [2.129, 6.145, 24.616], [2.116, 3.332, 24.559], [5.628, 9.947, 23.089], [0.512, 8.464, 20.332], [9.125, 0.887, 24.618], [3.878, 0.562, 22.798], [5.633, 8.584, 24.568], [7.501, 3.266, 20.528], [7.782, 2.531, 17.153], [5.628, 4.696, 23.101], [5.651, 4.098, 20.902], [3.768, 3.444, 20.516], [2.184, 2.129, 20.776], [1.537, 5.709, 18.975], [5.62, 0.887, 24.616], [9.078, 1.874, 20.821], [1.95, 9.866, 20.842], [7.372, 2.033, 24.2], [6.082, 1.691, 16.756], [9.124, 9.946, 23.091], [5.726, 9.969, 20.898], [9.131, 6.14, 24.622], [3.882, 3.283, 22.612], [9.696, 3.137, 16.12], [3.88, 5.809, 22.808], [2.386, 0.64, 19.432], [9.555, 8.568, 15.788], [9.094, 4.421, 20.927], [7.881, 3.891, 18.59], [9.116, 3.33, 24.576], [7.37, 3.28, 22.615], [2.126, 9.951, 23.085], [9.175, 9.476, 20.886], [0.374, 5.808, 22.807], [8.996, 0.408, 19.409], [8.897, 0.868, 17.375], [0.307, 2.975, 20.513], [7.573, 6.54, 19.771], [3.94, 9.872, 18.645], [0.246, 4.148, 18.904], [8.97, 5.634, 18.828], [2.168, 7.654, 19.246], [0.372, 8.533, 22.608], [7.38, 7.287, 24.2], [9.629, 6.598, 15.923], [7.382, 8.531, 22.61], [1.821, 10.571, 17.106], [0.797, 6.169, 14.831], [8.023, 4.096, 14.053], [4.23, 1.79, 19.446], [9.171, 3.037, 13.723], [4.606, 0.95, 13.205], [10.146, 2.407, 14.867], [9.842, 0.92, 14.941], [7.264, 8.371, 20.496], [7.155, 3.444, 15.137], [1.039, 2.632, 14.315], [8.538, 5.452, 14.338], [5.008, 6.359, 17.734], [10.339, 9.385, 18.566], [7.212, 4.064, 12.71], [4.022, 5.24, 17.412], [2.464, 1.299, 13.365], [3.542, 4.525, 18.728], [5.055, 2.631, 15.137], [3.35, 1.288, 15.492], [2.693, 5.992, 17.083], [2.718, 10.413, 15.828], [3.607, 8.018, 17.739], [0.132, 6.387, 17.594]]}, "run_times": ["melt and quench of 2 cells with the learned potential PET-MAD, 64 runs (168 atoms): 2,691 to 5,800 s each on 4 vCPUs (AMD EPYC, Intel Xeon).", "r²SCAN relaxation, 128 runs (168 atoms): 142 to 1,393 s each on 16 vCPUs (AMD EPYC, Intel Xeon).", "HSE06 single point, 4 runs (168 atoms): 432 to 876 s each on 16 vCPUs (AMD EPYC, Intel Xeon)."]}